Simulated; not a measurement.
{"formula": "Nb5Au4Si4", "space_group": "I4/m", "property": "electric field gradients and quadrupole couplings", "method": {"name": "r²SCAN", "program": "dft", "known_error": "These runs use's own PAW data, which differ from the ground state's."}, "notes": ["The gradients are for atoms at rest. Vzz is the tensor's principal value of largest size. A coupling is the size of eQVzz/h, for the isotope's tabulated quadrupole moment Q (Stone, IAEA, INDC(NDS)-0833, 2021). A site's number counts its element's sites in the structure's order.", "Spin–orbit coupling is left out, which can move the gradients at and beside Au. In our tests it moved some heavy elements' by next to nothing, and Bi's in Bi₂Se₃ by over half."], "caution": "Some of these results are doubtful; see the notes after them.", "values": {"sites": {"Nb1": {"Vzz_1e21_V_per_m2": 0.94, "asymmetry": 0.0, "isotope": "93Nb", "quadrupole_coupling_size_MHz": 7.31, "highest_NQR_line_MHz": 1.22}, "Nb2": {"Vzz_1e21_V_per_m2": 1.49, "asymmetry": 0.49, "isotope": "93Nb", "quadrupole_coupling_size_MHz": 11.5, "highest_NQR_line_MHz": 1.88}, "Au": {"Vzz_1e21_V_per_m2": -8.23, "asymmetry": 0.04, "Vzz_axis": "at right angles to c (towards a neighbouring Si)", "isotope": "197Au", "quadrupole_coupling_size_MHz": 109, "highest_NQR_line_MHz": 54.4}, "Si": {"Vzz_1e21_V_per_m2": 0.87, "asymmetry": 0.73}}}, "structure": {"cell": {"a": 10.693, "c": 3.718}, "sites": [["Nb", "2a", 0, 0, 0], ["Nb", "8h", 0.314, 0.3788, 0], ["Au", "8h", 0.1145, 0.6002, 0], ["Si", "8h", 0.0586, 0.2383, 0]], "relaxed_in": "r²SCAN", "starting_structure": "a guess, made by putting other elements into another crystal's structure, and relaxing or resizing it with learned potentials"}, "ground_state": {"method": "r²SCAN", "program": "dft", "energy_above_hull_meV_per_atom": 60, "magnetic_order": "none"}, "notes_on_the_results": {"notes": ["Among the atoms of Au, Vzz lies along 2 different directions.", "By Löwdin's projections in the DFT code, Au's d orbitals hold 9.57 electrons, and dxy + dx²−y² − (dxz + dyz)/2 − dz² is +0.05, with z along the axis of Vzz. These counts move charge from anions to cations, so they compare only between sites with like neighbours, and to about 0.03 electron. A positive imbalance makes Vzz more positive, but uneven p orbitals, which aren't counted, often outweigh it.", "The gradient at Au is less sure than the known error says. Those of linear gold(I) were 11 to 38% too small, and those of square-planar gold(III) up to 1.9 mm/s off, most of all where the measured one is near zero.", "At Nb1, Nb2 and Si, a coarser mesh of k-points may change the gradient by up to a quarter, or by 0.04 × 10²¹ V/m² where it is small."]}, "run_times": {"this_property": ["r²SCAN single point with electric field gradients (13 atoms, 1,029 k-points): 51 s on 4 vCPUs (Intel Xeon).", "r²SCAN single point with electric field gradients on a coarser k-mesh as a check (13 atoms, 648 k-points): 40 s on 4 vCPUs (Intel Xeon).", "r²SCAN single point (13 atoms, 648 k-points): 10 s on 16 vCPUs (AMD EPYC).", "Together these used 8.7 vCPU-minutes."]}}